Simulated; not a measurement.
{"formula": "BiFePaO5", "space_group": "C2/c", "property": "effective masses", "method": {"name": "r²SCAN+U without spin–orbit coupling or phonons, as the bare bands' conductivity masses, averaged over each edge's carriers at 300 K", "program": "The DFT code and BoltzTraP2 26.3.1"}, "notes": ["A carrier's mass is the harmonic mean over directions.", "The distance to the next band is the least at one k-point, among the states within 0.1 eV of the edge.", "The moments are held in their order, which a real crystal may have lost at 300 K. Another order, even of nearly the same energy, can halve or double a heavy mass.", "These masses can depend strongly on the U, and with the same U two codes differed by a quarter in one of our tests. Real carriers in such a crystal may hop as small polarons, which are left out.", "In reality an actinide's 5f bands are much changed by spin–orbit coupling and by correlation, which are left out, so the figures for any edge that is made of them are only a rough guide.", "Coordinates of k are in the reciprocal axes of the conventional cell.", "The remaining notes are on the crystal's structure and ground state.", "Few compounds of Pa have been made, so a missing competing phase is likelier than usual.", "In our tests on oxides, the gap in r²SCAN with a U missed measured ones by 0.5 eV on average, and was about as often too wide as too narrow.", "With spin–orbit coupling a gap in r²SCAN+U is usually too narrow, so it needn't be nearer the real one than the gap without.", "r²SCAN+U can choose the wrong magnetic order, or give one to a crystal that really has none."], "caution": "Some of these results are doubtful; see the notes after them.", "values": {"electron_mass_mₑ": 2.5, "electron_masses_by_direction_mₑ": {"at 18° from the normal to the bc plane": 1.3, "at 18° from c": 3.9, "along b": 6.1}, "electron_density_of_states_mass_mₑ": 4.5, "effective_density_of_conduction_states_at_300_K_per_cm3": 2.4e+20, "conduction_bottom_at": "near k = (0.39, 0.05, 0.25)", "distance_to_the_next_conduction_band_of_its_spin_eV": 0.12, "hole_mass_mₑ": 11, "hole_masses_by_direction_mₑ": {"at 15° from the normal to the ab plane": 7.6, "along b": 10, "at 15° from a": 30}, "hole_density_of_states_mass_mₑ": 9.8, "effective_density_of_valence_states_at_300_K_per_cm3": 7.7e+20, "valence_top_at": "Γ", "distance_to_the_next_valence_band_of_its_spin_eV": 0.48}, "structure": {"cell": {"a": 7.145, "b": 9.972, "c": 6.608, "beta": 93.53}, "sites": [["Bi", "4a", 0, 0, 0], ["Fe", "4e", 0, 0.2669, 0.25], ["Pa", "4e", 0, 0.6033, 0.25], ["O", "4e", 0, 0.8231, 0.25], ["O", "8f", 0.0887, 0.4003, 0.0693], ["O", "8f", 0.1869, 0.1149, 0.2708]], "relaxed_in": "r²SCAN+U (U = 2.5 eV on Fe)", "starting_structure": "a calculated one from the Alexandria database"}, "ground_state": {"method": "r²SCAN+U", "program": "dft", "energy_above_hull_meV_per_atom": 201, "magnetic_order": "antiferromagnetic"}, "notes_on_the_results": {"on_the_method": {"known_error": "We have no test on magnets or on bands as narrow as its holes', whose masses depend strongly on the functional and the U, and whose real carriers often hop as small polarons."}}, "run_times": {"this_property": ["r²SCAN+U single point with band energies, 6 runs (16 atoms, 180 k-points, spin-polarised): from 1.7 min (bands at 1 k-point) to 4.4 min (bands at 265 k-points) on 16 vCPUs (Intel Xeon), summing to 18 min.", "BoltzTraP2, band interpolation and Boltzmann transport (16 atoms, 10 bands, 585 irreducible k-points): 8 s on 4 vCPUs (AMD EPYC).", "Together these used 4.8 vCPU-hours."]}}